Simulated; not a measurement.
{"step": "CFO* → CO* + F*", "face": "Pt(111)", "about": "Part of a network of reactions for the thermal atomic layer deposition of Pt on itself. The slab was cut from the crystal at rev-vdW-DF2's lattice (a = 3.954 Å), and is 6.8 Å thick, with its lowest 50% of atoms held. In rev-vdW-DF2's tests of this slab with Cl, CO and an adatom, a finer k-mesh than the energies' moved an energy of adsorption by up to 0.02 eV (1.5%), a wider cell (where the site was the same) by 0.03 eV (1.7%), and more held layers by 0.04 eV (2.7%), where the percentages are of those energies' mean size.", "method": "Plane-wave PAW DFT in our DFT code. rev-vdW-DF2 made the structures and vibrations, from starts that learned potentials proposed, and r²SCAN+rVV10, optB88-vdW and RPBE are single points on those structures. optB88-vdW is close kin to rev-vdW-DF2, so their agreement shows little, and RPBE has no dispersion, so it binds large fragments too weakly. A star marks what is adsorbed. Each fragment is alone in its cell on a clean face, where a film that grows is crowded and rough. Energies are electronic, with no zero-point energy unless they say so. The slab is Pt76, with its lowest 38 atoms held, in a cell of 1.29 nm² by 22.5 Å, with a dipole correction. Its k-mesh is 2×2 shifted for structures and 3×3 shifted for energies, which are extrapolated from a Gaussian smearing of 0.2 eV. Each energy had a search for lower electronic states. rev-vdW-DF2's also tested for a magnet, and the other methods have spin only where it found one. Wavenumbers are with the slab held still, so by the reduced mass the stretch of a bond to one of its atoms is too low, by up to about half where that atom is much the lighter. Reactants and products are each at their lowest found, and apart, from runs that aren't among those timed here. Atoms count as bonded within 1.22 times the sum of their covalent radii plus 0.1 Å, and hollows of different stacking aren't told apart.", "search": "The learned potential PET-MAD began 18 scans and 40 guesses with the bonds half made, and refined the lowest, which it also tried at 24 other places. Another learned potential climbed from 32 copies of the lowest tops. DFT tried 2 of the lowest paths, and a lower one may exist. Moves between sites and conformers are taken to be faster than the step. One calculator jumped between all these structures, which is the likely cause of any warning on its trajectory's energy.", "known_errors": ["Against 15 barriers of small molecules on Ru, Rh, Ir and NiAl, derived from measurements (three are those of functionals that match molecular beams, one of them RPBE), the mean absolute error was 0.41 eV (46% of the mean size) in rev-vdW-DF2, 0.50 (55%) in r²SCAN+rVV10, 0.35 (39%) in optB88-vdW and 0.16 (18%) in RPBE. On average rev-vdW-DF2 put the 7 from the gas 0.56 eV (77%) too low, the 5 splittings on the surface 0.29 eV (31%) too low and the 3 recombinations 0.28 eV (22%) too high. In rev-vdW-DF2, 29 differences between them of over 0.2 eV (0.87 on average) were 58% off, and 86% had the right sign. So rev-vdW-DF2 missed our pass mark (0.2 eV and 25%, with differences under 50% off and 85% right in sign). RPBE met it. Trends between faces are barely tested. No measured case had a halogen, a precursor or a large ligand, or was on Mo or a silicide.", "A random 162 steps were searched again on PET-MAD alone, about three times as hard and from another seed. In rev-vdW-DF2 its top was over 0.1 eV lower (about 14% of a typical barrier) in 24, and that much higher in 11. Only 10 of the lower ones were converged saddles that lead to the products, and those were at most 0.5 eV lower.", "As a test of the program alone, VASP made r²SCAN+rVV10 single points on the same structures for 1099 steps of smaller fragments without spin. Its barriers differed from our DFT code's by a mean 0.004 eV (0.6% of their mean size), and by at most 0.03."], "outcome": "The top is a saddle that was converged on DFT's forces, with a negative curvature along its mode. DFT relaxations from its two sides gave the structures before and after it. Those could stop at 0.05 eV/Å, so either may be a shelf and no true minimum.", "top_above_the_reactants_eV": {"rev-vdW-DF2": 0.28, "r²SCAN+rVV10": 0.27, "optB88-vdW": 0.28, "RPBE": 0.39, "range": "0.12 eV, 39% of their mean size (0.01 eV without RPBE)"}, "reaction_energy_eV": {"rev-vdW-DF2": -0.18, "r²SCAN+rVV10": -0.27, "optB88-vdW": -0.14, "RPBE": -0.06, "range": "0.21 eV, 129% of their mean size (0.13 eV without RPBE)", "signs": "agree"}, "rates": {"about": "By transition-state theory, at kT/h over the highest in free energy of the top and the two sides, with no tunnelling, diffusion or count of equivalent paths. Where two fragments meet, a constant is per site, and is to be multiplied by both coverages. The adsorbate's atoms vibrate harmonically on a rigid slab, with imaginary modes and those under 50 cm⁻¹ raised to that, which understates the entropy of what is loosely bound.", "°C": [200, 300, 400], "forward": {"rev-vdW-DF2_zero_point_change_to_the_top_eV": -0.04, "rev-vdW-DF2_prefactor_over_the_top_at_300_°C_per_s": "2.4e+12", "log10_rate_constant_per_s": {"rev-vdW-DF2": [9.8, 10.3, 10.6], "r²SCAN+rVV10": [9.9, 10.4, 10.7], "optB88-vdW": [9.8, 10.3, 10.7], "RPBE": [8.6, 9.3, 9.8], "range": [1.3, 1.1, 0.9], "range_without_RPBE": [0.1, 0.1, 0.1]}}, "backward": {"rev-vdW-DF2_zero_point_change_to_the_top_eV": 0.02, "rev-vdW-DF2_prefactor_over_the_top_at_300_°C_per_s": "4.8e+12", "log10_rate_constant_per_s": {"rev-vdW-DF2": [7.6, 8.5, 9.1], "r²SCAN+rVV10": [6.8, 7.8, 8.5], "optB88-vdW": [8.0, 8.8, 9.4], "RPBE": [7.7, 8.6, 9.2], "range": [1.2, 1.0, 0.9], "range_without_RPBE": [1.2, 1.0, 0.9]}}}, "in_rev-vdW-DF2": {"apart": {"CFO*": "C to 1 Pt", "CO*": "C to 3 Pt", "F*": "F to 1 Pt"}, "along_the_path": {"before": {"eV_against_the_top_on_the_structures_mesh": -0.28, "parting_C2–F3_Å": 1.37, "bonded": "C to 1 Pt"}, "top": {"eV_against_the_top_on_the_structures_mesh": 0.0, "parting_C2–F3_Å": 1.7, "bonded": "C to 1 Pt; F to 1 Pt"}, "after": {"eV_against_the_top_on_the_structures_mesh": -0.4, "parting_C2–F3_Å": 2.89, "bonded": "C to 1 Pt; F to 1 Pt"}}, "at_the_top": {"bonds_to_the_slab_Å": {"C2–Pt(s)": [1.94], "F3–Pt(s)": [2.26]}, "own_bonds_Å": {"O1–C2": 1.16, "C2–F3": 1.7}, "bader_charge_e": -0.38, "bader_charges_e": {"O1": -1.08, "C2": 1.24, "F3": -0.54}, "work_function_eV": {"clean": 5.95, "with_it": 6.27}, "d_band_centre_of_the_bonded_atoms_when_clean_eV": -2.18, "largest_move_of_a_slab_atom_Å": 0.14, "wavenumbers_cm-1": "249i 48 93 144 298 338 459 600 1938", "structure_Å": "O1 0.00 0.00 3.10; C2 0.38 0.27 2.03; F3 1.74 1.29 2.13; Pt(s) 0.09 0.01 0.14; Pt(s) 2.41 1.70 0.01"}}, "run_times": ["a search for a fragment's poses with the learned potential PET-MAD (79 atoms): 586 s on 16 vCPUs (Intel Xeon).", "a search for a step's saddles with the learned potential PET-MAD (79 atoms): 787 s on 16 vCPUs (AMD EPYC).", "rev-vdW-DF2 search for a saddle and its ends in our DFT code, with the learned potential PET-MAD choosing the steps (79 atoms): 1,096 s on 16 vCPUs (Intel Xeon).", "rev-vdW-DF2 relaxation of a slab in our DFT code (76 atoms): 85 s on 16 vCPUs (Intel Xeon).", "rev-vdW-DF2 single point on a slab in our DFT code, with a search for lower electronic states, 3 runs (76 to 79 atoms): 46 to 662 s each on 16 vCPUs (AMD EPYC, Intel Xeon).", "r²SCAN+rVV10 single point on a slab in our DFT code, with a search for lower electronic states, 2 runs (76 to 79 atoms): 208 to 307 s each on 16 vCPUs (AMD EPYC).", "optB88-vdW single point on a slab in our DFT code, with a search for lower electronic states, 2 runs (76 to 79 atoms): 71 to 180 s each on 16 vCPUs (AMD EPYC, Intel Xeon).", "RPBE single point on a slab in our DFT code, with a search for lower electronic states, 2 runs (76 to 79 atoms): 78 to 118 s each on 16 vCPUs (AMD EPYC, Intel Xeon).", "searches for saddles and their ends with a learned potential, and not DFT (79 atoms): 16 s on one shared H100.", "rev-vdW-DF2 force constants of an adsorbate by finite differences in our DFT code (79 atoms): 1,233 s on 16 vCPUs (Intel Xeon)."]}